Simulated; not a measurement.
{"formula": "RbHgFe2Cl8", "space_group": "C2/m", "property": "effective masses", "method": {"name": "r²SCAN+U+rVV10 without spin–orbit coupling or phonons, as the bare bands' conductivity masses, averaged over each edge's carriers at 300 K", "program": "The DFT code and BoltzTraP2 26.3.1"}, "notes": ["A carrier's mass is the harmonic mean over directions.", "The distance to the next band is the least at one k-point, among the states within 0.1 eV of the edge.", "A density-of-states mass is that of one band with both spins which would hold as many carriers.", "The moments are held in their order, which a real crystal may have lost at 300 K. Another order, even of nearly the same energy, can halve or double a heavy mass.", "These masses can depend strongly on the U, and with the same U two codes differed by a quarter in one of our tests. Real carriers in such a crystal may hop as small polarons, which are left out.", "Coordinates of k are in the reciprocal axes of the conventional cell.", "The remaining notes are on the crystal's structure and ground state.", "In our tests on five chlorides and bromides, the gap in r²SCAN with a U was up to 1.5 eV too narrow.", "r²SCAN+U+rVV10 can choose the wrong magnetic order, or give one to a crystal that really has none."], "caution": "Some of these results are doubtful; see the notes after them.", "structure": {"cell": {"a": 12.677, "b": 6.967, "c": 8.008, "beta": 108.81}, "sites": [["Rb", "2a", 0, 0, 0], ["Hg", "2d", 0, 0.5, 0.5], ["Fe", "4i", 0.2128, 0, 0.6881], ["Cl", "4i", 0.1623, 0, 0.3994], ["Cl", "4i", 0.3964, 0, 0.7953], ["Cl", "8j", 0.1388, 0.2532, 0.7766]], "relaxed_in": "r²SCAN+U+rVV10 (U = 2.5 eV on Fe)", "starting_structure": "a calculated one from the Alexandria database"}, "values": {"electron_mass_mₑ": 0.72, "electron_masses_by_direction_mₑ": {"at 5° from [101]": 0.63, "along b": 0.67, "at 21° from [10−1]": 0.9}, "electron_density_of_states_mass_mₑ": 0.42, "effective_density_of_conduction_states_at_300_K_per_cm3": 6.9e+18, "conduction_bottom_at": "Γ", "distance_to_the_next_conduction_band_of_its_spin_eV": 4.31, "distance_to_the_conduction_bottom_of_the_other_spin_eV": 0.52, "hole_mass_mₑ": 6.3, "hole_masses_by_direction_mₑ": {"along b": 4.4, "at 10° from [10−1]": 7.1, "at 17° from [101]": 9.3}, "hole_density_of_states_mass_mₑ": 6.4, "effective_density_of_valence_states_at_300_K_per_cm3": 4.1e+20, "valence_top_at": "near k = (0.08, 0.58, −0.44)", "distance_to_the_next_valence_band_of_its_spin_eV": 1.88, "distance_to_the_valence_top_of_the_other_spin_eV": 1.67}, "ground_state": {"method": "r²SCAN+U+rVV10", "program": "dft", "energy_above_hull_meV_per_atom": 114, "magnetic_order": "ferromagnetic", "kind_of_order_is_decided_in_this_method": false}, "notes_on_the_results": {"notes": ["The gap of these bands, 0.33 eV, is well under HSE06's, 0.89, but HSE06 can overstate the gaps of such compounds, so either may be the nearer.", "The real crystal may be a metal, without these band edges.", "The remaining notes are on the crystal's structure and ground state.", "The crystal's relaxation moved far from the starting structure.", "The magnetic order is undecided, since the lowest states are too close to rank with confidence.", "The gap depends on the order: in r²SCAN+U+rVV10 and on the same k-points, another state, with opposed spins and no net moment, has a gap that is 0.18 eV wider."], "on_the_method": {"known_error": "We have no test on magnets or on bands as narrow as its holes', whose masses depend strongly on the functional and the U, and whose real carriers often hop as small polarons."}}, "run_times": {"this_property": ["r²SCAN+U+rVV10 single point with band energies, 6 runs (12 atoms, 144 k-points, spin-polarised): from 21 s (bands at 1 k-point) to 55 s (bands at 286 k-points) on 16 vCPUs (Intel Xeon), summing to 3.4 min.", "BoltzTraP2, band interpolation and Boltzmann transport (12 atoms, 2 bands, 403 irreducible k-points): 3 s on 4 vCPUs (Intel Xeon).", "Together these used 54 vCPU-minutes."]}}